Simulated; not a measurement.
{"material": "amorphous SiO₂/largely crystalline HfO₂ with an oxide layer of 75% Sn and 25% Al", "family": "dipole layers between amorphous silica and largely crystalline hafnia", "design": {"dopant": "Sn", "codopant": "Al", "share": 25}, "added_cations_1e14_per_cm2": {"Al": 1.81, "Sn": 5.44}, "method": "Learned potentials made this structure. NEP89 quenched the two films, and PET-MAD relaxed them, and then, with every mass set to 25 u, melted the middle of the stack at 5000 K, held it at 3200 K for 4.5 ps, cooled it to 1400 K in 9 ps and then to 100 K, and relaxed it. r²SCAN at 500 eV (PAW, Γ point, dipole correction) then relaxed it for up to 12 steps, towards 0.12 eV/Å. Atoms tagged 0 stayed where the potentials put them, and those tagged 2 moved as one body. The undoped stacks' and crystalline oxides' values were calculated beforehand in the DFT code, with the same PAW files. A threshold shift is the vacuum step of a blank, which is the same stack with a layer of HfO₂, less this stack's.", "check_against_measurements": "This method missed its check: for six elements, differences between mean shifts were 0.32 V off, where 0.25 was allowed and predicting no change gives 0.44. That supports a large change's direction, and not its size. The other quantities are unchecked. Measured with Al alone, in other stacks: +40 mV for each 10¹⁴/cm² (Suarez-Segovia et al., IEEE Electron Device Letters), and +0.12 V for 0.56 nm of its oxide (Zheng et al., IEEE Transactions on Electron Devices, 2022). No measured shift was compared for Sn.", "limits": "There is no silicon channel, gate metal or fixed charge, and the layer was put at the interface by hand. The potentials have no explicit long-range electrostatics. PET-MAD's energies favour large dipoles more than r²SCAN's do, so it probably exaggerates differences between layers. The slab's free faces can set its gap. The melt's height is fixed by an assumed volume for each oxide, which the added thickness mostly repeats.", "note": "This is one small glass. Its step scatters from glass to glass by 0.6 to 1.2 V, depending on the layer, so only the mean of many is a prediction. A state's shares are as the DFT code divides it among the atoms, and another division would give other shares.", "zero_of_the_shifts": "The blank only adds HfO₂ to HfO₂, which should shift nothing, yet its vacuum step lies 0.26 ± 0.05 V from that of the stack with no layer, for an unknown cause. So the zero of these shifts is unsure by about that much, and those from the blank were mostly more negative than the measured ones.", "threshold_shift_of_all_cells_V": {"mean": 0.015, "standard_error": 0.067, "cells": 117, "mean_from_the_stack_with_no_layer": 0.282}, "r2SCAN": {"vacuum_step_hafnia_less_silica_eV": -1.227, "slab_gap_eV": 2.19, "highest_filled_state_shares": {"O": 0.94, "Si": 0.0, "Hf": 0.06, "Sn": 0.0, "Al": 0.0}, "lowest_empty_state_shares": {"O": 0.58, "Si": 0.04, "Hf": 0.03, "Sn": 0.34, "Al": 0.01}, "threshold_shift_V": -0.161, "largest_force_left_eV_per_angstrom": 0.063, "dopants": {"Al": {"effective_coordination_number": 3.87, "oxygen_bond_angstrom": 1.778, "share_of_its_oxygens_on_Si": 0.43, "share_of_its_oxygens_on_Hf": 0.14}, "Sn": {"effective_coordination_number": 4.65, "oxygen_bond_angstrom": 2.015, "share_of_its_oxygens_on_Si": 0.44, "share_of_its_oxygens_on_Hf": 0.52}}, "Si_O_Si_bridges": 41, "oxygens_on_one_Si": 14, "O_O_bonds": 0}, "structure_from_the_learned_potentials": {"cell_angstrom": [10.5, 10.5, 29.0], "elements": "O O O Si O O Si Si O O O O O O Si O O Si Si O O O Si O O Si Si Si Si O O O Si Si O O O O O O O O O Si O Si O O O O O O Si Si Si O Si O Si O Si O O Si O Si Si O O O O O O O Hf O O O Hf O O O Hf O O O O Hf Hf Hf O Hf Hf Hf O Hf Hf O Hf O Hf Hf O O O Hf Hf O O O O O Hf O O O Hf O O O Hf Hf O Hf O Hf Hf O O O O O O O O O Hf O O O O O O O O O Sn Al O Al O O Sn O O O O O Sn O O O O Sn Sn Sn O", "tags": "00101011101100111000011000001111010101111000110011001100011111110000110021212221121112122211212111211121221221111212221222212111111222112222121211111111111111111111111", "positions_angstrom": [[1.993, 1.491, 8.855], [4.124, 2.274, 7.458], [3.18, 9.176, 12.72], [9.264, 4.665, 5.934], [8.582, 8.646, 9.913], [5.684, 2.677, 5.427], [5.031, 10.205, 9.466], [3.977, 4.087, 11.134], [7.242, 1.851, 12.183], [8.797, 4.752, 7.488], [7.204, 5.072, 11.774], [0.733, 5.554, 9.275], [2.145, 7.383, 7.918], [10.11, 0.345, 8.61], [6.363, 5.349, 10.434], [3.519, 7.323, 14.682], [3.368, 3.489, 9.776], [0.971, 0.713, 7.848], [4.201, 2.12, 5.852], [4.209, 0.537, 5.49], [8.827, 8.846, 5.943], [5.109, 3.087, 11.671], [8.768, 10.138, 9.254], [0.707, 1.694, 6.565], [6.186, 9.282, 5.923], [2.077, 8.446, 6.685], [9.853, 7.606, 6.253], [4.667, 9.713, 6.311], [5.783, 1.659, 11.496], [3.2, 1.279, 16.668], [8.972, 3.881, 9.707], [6.508, 4.274, 9.218], [0.854, 7.152, 8.883], [10.287, 4.663, 10.287], [7.365, 2.613, 7.557], [4.756, 5.466, 10.817], [4.688, 10.034, 7.899], [3.625, 10.035, 10.26], [1.877, 6.69, 12.229], [0.791, 8.009, 10.236], [2.238, 1.051, 11.866], [10.065, 7.369, 7.88], [2.804, 2.816, 5.279], [7.881, 3.848, 8.475], [5.696, 1.148, 9.936], [8.438, 0.752, 12.279], [1.689, 9.894, 7.29], [1.978, 3.761, 7.556], [9.964, 5.892, 11.369], [6.864, 6.707, 9.718], [3.549, 8.567, 6.01], [7.71, 10.076, 7.947], [3.431, 10.49, 11.799], [0.49, 7.169, 11.602], [2.926, 2.761, 8.425], [8.186, 3.61, 5.26], [1.425, 3.113, 6.171], [6.03, 9.114, 10.074], [9.929, 7.738, 14.181], [8.641, 0.464, 10.682], [7.167, 8.071, 10.518], [9.897, 1.133, 13.01], [9.094, 2.998, 18.113], [3.274, 8.981, 14.319], [9.304, 6.249, 5.517], [7.235, 2.443, 5.935], [7.643, 9.903, 6.336], [7.726, 0.898, 5.644], [0.584, 3.404, 10.896], [2.894, 4.16, 12.368], [0.268, 4.088, 5.6], [0.856, 7.983, 5.702], [8.28, 4.842, 23.687], [3.666, 3.542, 17.825], [1.736, 3.09, 23.311], [4.562, 9.789, 14.892], [8.278, 1.343, 23.683], [0.264, 10.091, 21.926], [9.651, 8.34, 22.212], [3.682, 1.431, 19.992], [0.619, 4.337, 13.561], [0.262, 3.092, 21.924], [7.002, 9.85, 18.367], [1.229, 10.281, 18.833], [1.706, 5.092, 19.361], [2.987, 10.098, 21.728], [9.148, 9.923, 17.967], [1.736, 10.091, 23.313], [1.737, 6.589, 23.307], [6.987, 6.59, 23.315], [5.575, 2.598, 15.302], [2.795, 3.26, 19.595], [4.402, 8.342, 22.209], [3.227, 10.09, 19.398], [3.031, 8.342, 23.679], [10.273, 1.15, 18.315], [8.199, 6.526, 19.655], [6.242, 5.098, 16.531], [6.983, 3.09, 23.312], [6.996, 4.854, 19.473], [10.476, 4.567, 18.402], [2.255, 5.608, 13.85], [0.588, 1.341, 23.739], [5.914, 5.593, 14.128], [3.031, 4.84, 23.677], [9.65, 1.341, 22.212], [2.07, 2.835, 16.227], [5.839, 8.344, 23.74], [5.512, 3.089, 21.921], [1.228, 2.728, 18.395], [6.149, 2.716, 18.198], [7.149, 0.849, 19.541], [7.828, 2.724, 19.636], [2.989, 6.592, 21.723], [7.043, 7.962, 18.97], [5.515, 6.592, 21.925], [4.398, 1.34, 22.212], [0.59, 4.843, 23.737], [1.888, 9.463, 14.968], [8.238, 10.091, 21.728], [6.986, 10.091, 23.311], [9.648, 4.841, 22.212], [8.281, 8.341, 23.685], [5.397, 4.58, 18.277], [0.59, 8.338, 23.738], [3.151, 6.647, 19.448], [10.492, 8.423, 18.436], [9.647, 6.508, 18.052], [2.924, 4.404, 15.294], [0.346, 4.325, 16.413], [8.157, 3.836, 14.733], [8.237, 6.591, 21.729], [0.265, 6.59, 21.918], [5.838, 4.84, 23.736], [4.882, 0.581, 12.335], [4.213, 4.824, 20.038], [4.402, 4.84, 22.207], [5.836, 1.34, 23.738], [2.984, 3.086, 21.724], [3.029, 1.342, 23.687], [4.902, 10.251, 18.196], [8.234, 3.094, 21.727], [6.791, 0.25, 16.442], [5.517, 10.092, 21.919], [9.56, 1.561, 20.133], [10.267, 8.184, 12.662], [5.159, 6.661, 15.795], [7.198, 6.275, 13.02], [4.349, 6.416, 17.738], [6.467, 4.057, 15.058], [0.261, 1.315, 16.343], [8.668, 6.609, 14.127], [1.331, 2.673, 12.516], [1.884, 7.828, 18.556], [7.065, 7.777, 12.117], [6.592, 8.003, 15.627], [7.8, 10.133, 13.311], [9.458, 4.824, 20.116], [0.399, 0.272, 14.674], [0.541, 6.64, 14.771], [9.641, 8.103, 20.106], [4.058, 8.364, 20.085], [9.734, 9.079, 15.064], [9.738, 4.894, 14.865], [5.14, 1.486, 16.884], [6.528, 9.751, 14.724], [1.629, 1.937, 14.358]]}, "structure_after_r2SCAN": {"cell_angstrom": [10.5, 10.5, 29.0], "elements": "O O O Si O O Si Si O O O O O O Si O O Si Si O O O Si O O Si Si Si Si O O O Si Si O O O O O O O O O Si O Si O O O O O O Si Si Si O Si O Si O Si O O Si O Si Si O O O O O O O Hf O O O Hf O O O Hf O O O O Hf Hf Hf O Hf Hf Hf O Hf Hf O Hf O Hf Hf O O O Hf Hf O O O O O Hf O O O Hf O O O Hf Hf O Hf O Hf Hf O O O O O O O O O Hf O O O O O O O O O Sn Al O Al O O Sn O O O O O Sn O O O O Sn Sn Sn O", "tags": "00101011101100111000011000001111010101111000110011001100011111110000110021212221121112122211212111211121221221111212221222212111111222112222121211111111111111111111111", "positions_angstrom": [[1.993, 1.491, 8.855], [4.124, 2.274, 7.458], [3.05, 9.254, 12.652], [9.264, 4.665, 5.934], [8.576, 8.674, 9.934], [5.684, 2.677, 5.427], [5.005, 10.293, 9.446], [3.923, 4.152, 11.116], [7.186, 1.939, 12.116], [8.797, 4.752, 7.488], [7.13, 5.174, 11.683], [0.733, 5.563, 9.279], [2.145, 7.383, 7.918], [10.11, 0.345, 8.61], [6.295, 5.439, 10.339], [3.339, 7.418, 14.596], [3.362, 3.492, 9.772], [0.971, 0.713, 7.848], [4.201, 2.12, 5.852], [4.209, 0.537, 5.49], [8.827, 8.846, 5.943], [5.024, 3.157, 11.737], [8.76, 10.151, 9.234], [0.707, 1.694, 6.565], [6.186, 9.282, 5.923], [2.077, 8.446, 6.685], [9.853, 7.606, 6.253], [4.667, 9.713, 6.311], [5.712, 1.747, 11.476], [2.898, 1.305, 16.695], [8.938, 3.89, 9.72], [6.499, 4.349, 9.152], [0.854, 7.152, 8.883], [10.251, 4.696, 10.272], [7.365, 2.613, 7.557], [4.694, 5.515, 10.737], [4.688, 10.034, 7.899], [3.615, 10.049, 10.236], [1.78, 6.783, 12.189], [0.741, 8.062, 10.195], [2.281, 1.182, 11.768], [10.065, 7.369, 7.88], [2.804, 2.816, 5.279], [7.881, 3.848, 8.475], [5.575, 1.277, 9.911], [8.36, 0.819, 12.188], [1.689, 9.894, 7.29], [1.978, 3.761, 7.556], [9.894, 5.943, 11.321], [6.746, 6.828, 9.649], [3.549, 8.567, 6.01], [7.71, 10.076, 7.947], [3.398, 10.55, 11.751], [0.393, 7.242, 11.555], [2.926, 2.761, 8.425], [8.186, 3.61, 5.26], [1.425, 3.113, 6.171], [6.075, 9.295, 10.074], [9.766, 7.788, 14.107], [8.558, 0.537, 10.602], [7.118, 8.156, 10.482], [9.822, 1.169, 12.901], [8.779, 3.106, 17.844], [3.086, 9.056, 14.247], [9.304, 6.249, 5.517], [7.235, 2.443, 5.935], [7.643, 9.903, 6.336], [7.726, 0.898, 5.644], [0.554, 3.426, 10.84], [2.805, 4.267, 12.311], [0.268, 4.088, 5.6], [0.856, 7.983, 5.702], [7.914, 4.975, 23.42], [3.323, 3.669, 17.61], [1.369, 3.223, 23.044], [4.348, 9.902, 14.83], [7.911, 1.476, 23.416], [-0.102, 10.224, 21.659], [9.284, 8.473, 21.945], [3.392, 1.565, 19.742], [0.469, 4.37, 13.45], [-0.104, 3.225, 21.657], [6.739, 9.964, 18.14], [0.903, 10.324, 18.548], [1.356, 5.189, 19.159], [2.621, 10.23, 21.461], [8.83, 10.03, 17.708], [1.37, 10.224, 23.046], [1.37, 6.722, 23.04], [6.621, 6.723, 23.048], [5.284, 2.698, 15.11], [2.449, 3.391, 19.38], [4.036, 8.475, 21.942], [2.925, 10.278, 19.051], [2.664, 8.476, 23.412], [9.949, 1.228, 18.094], [7.863, 6.641, 19.385], [6.02, 5.196, 16.361], [6.617, 3.223, 23.045], [6.643, 4.967, 19.26], [10.151, 4.666, 18.18], [2.084, 5.691, 13.808], [0.221, 1.474, 23.472], [5.697, 5.708, 13.975], [2.664, 4.973, 23.41], [9.284, 1.474, 21.945], [1.833, 2.917, 16.118], [5.473, 8.477, 23.472], [5.146, 3.222, 21.654], [0.903, 2.805, 18.214], [5.823, 2.833, 17.962], [6.862, 0.987, 19.277], [7.51, 2.876, 19.371], [2.623, 6.725, 21.456], [6.699, 8.06, 18.706], [5.149, 6.725, 21.658], [4.031, 1.473, 21.945], [0.223, 4.976, 23.47], [1.696, 9.512, 14.886], [7.872, 10.224, 21.461], [6.619, 10.224, 23.044], [9.282, 4.974, 21.945], [7.914, 8.474, 23.418], [5.066, 4.684, 18.063], [0.223, 8.471, 23.471], [2.79, 6.778, 19.17], [10.153, 8.484, 18.1], [9.275, 6.565, 17.76], [2.746, 4.431, 15.162], [0.132, 4.369, 16.22], [7.903, 3.929, 14.537], [7.871, 6.724, 21.462], [-0.102, 6.723, 21.65], [5.472, 4.974, 23.469], [4.878, 0.595, 12.318], [3.865, 4.965, 19.784], [4.035, 4.973, 21.94], [5.47, 1.473, 23.471], [2.617, 3.219, 21.457], [2.663, 1.475, 23.42], [4.673, 10.334, 17.951], [7.868, 3.227, 21.46], [6.564, 0.391, 16.21], [5.15, 10.225, 21.652], [9.241, 1.704, 19.876], [10.139, 8.252, 12.601], [5.007, 6.796, 15.648], [7.034, 6.356, 12.938], [4.093, 6.54, 17.51], [6.212, 4.144, 14.884], [-0.021, 1.446, 16.133], [8.504, 6.667, 14.027], [1.316, 2.741, 12.459], [1.501, 7.797, 18.142], [6.938, 7.866, 12.071], [6.42, 8.136, 15.402], [7.727, 10.202, 13.222], [9.092, 4.919, 19.855], [0.232, 0.315, 14.56], [0.364, 6.676, 14.674], [9.326, 8.193, 19.802], [3.62, 8.519, 19.788], [9.592, 9.107, 15.024], [9.526, 4.918, 14.679], [4.869, 1.553, 16.672], [6.304, 9.889, 14.504], [1.553, 1.933, 14.263]]}, "run_times": ["melt and quench of 2 cells with the learned potential PET-MAD, 64 runs (167 atoms): 3,048 to 6,376 s each on 4 vCPUs (AMD EPYC, Intel Xeon).", "r²SCAN relaxation, 128 runs (167 atoms): 121 to 1,069 s each on 16 vCPUs (AMD EPYC, Intel Xeon).", "HSE06 single point, 2 runs (167 atoms): 649 to 962 s each on 16 vCPUs (Intel Xeon)."]}